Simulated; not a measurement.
{"formula": "La4AgTe3", "space_group": "P2/c", "property": "band gap", "method": {"name": "HSE06, without phonons or spin–orbit coupling", "program": "dft", "known_error": "In our tests HSE06 closed several narrow gaps, of up to 0.3 eV, and an optical one of 0.75 eV. A zero can also be false where the real crystal has a lower symmetry."}, "notes": ["The calculation keeps the crystal's symmetry, so it could miss a gap that needs orbitals or charges to order, or atoms to pair."], "structure": {"cell": {"a": 7.94, "b": 9.081, "c": 7.795, "beta": 109.45}, "sites": [["Ag", "2e", 0, 0.1244, 0.25], ["La", "4g", 0.2454, 0.3712, 0.4975], ["La", "4g", 0.2433, 0.1217, 1.0006], ["Te", "2e", 0, 0.6246, 0.25], ["Te", "2f", 0.5, 0.3773, 0.25], ["Te", "2f", 0.5, 0.8745, 0.25]], "relaxed_in": "r²SCAN+rVV10", "starting_structure": "a calculated one from the Alexandria database"}, "values": {"band_gap_eV": 0.0, "band_gap_with_spin_orbit_eV": null}, "ground_state": {"method": "r²SCAN+rVV10", "program": "dft", "energy_above_hull_meV_per_atom": 39, "band_gap_eV": 0.0, "band_gap_with_spin_orbit_eV": 0.0, "magnetic_order": "none"}, "notes_on_the_results": {"notes": ["HSE06 with spin–orbit coupling wasn't run, since so plain a metal would have no gap with it either."]}, "run_times": {"this_property": ["HSE06 single point with band energies (16 atoms, 36 k-points, bands at 11 k-points): 51 s on 32 vCPUs (Intel Xeon).", "HSE06 single point (16 atoms, 36 k-points): 33 s on 32 vCPUs (Intel Xeon).", "Together these used 45 vCPU-minutes."]}}